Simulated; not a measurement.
{"formula": "Mg6GeO8", "space_group": "Fm-3m", "property": "Seebeck coefficient against doping and temperature", "of": {"carriers": "electrons"}, "method": {"name": "Boltzmann equation at a constant relaxation time, on r²SCAN's bands with spin–orbit coupling", "program": "The DFT code and BoltzTraP2 26.3.1"}, "notes": ["BoltzTraP2 interpolated the bands from 76 k-points that symmetry leaves distinct, and misses further points near the edges by about 1 meV.", "Each mass is that of one parabolic band with as many electrons and the same conductivity or Seebeck coefficient.", "While one sign of carrier conducts, the coefficient depends on how the relaxation time changes with energy, and not on its length. The second set of values has scattering in proportion to the density of states, which in doped crystals missed measurements by more, nearly always falling short, and sometimes had the wrong sign.", "The highest power factor is sought among the dopings of 10¹⁷ to 10²¹ per cm³ that give the coefficient the carriers' own sign, and leave the Fermi level within 0.5 eV of the gap.", "Doping only moves the Fermi level in the static crystal's bands, which is crude at 10²¹ per cm³. Phonon drag and polarons are left out, and whether the crystal can be so doped or so heated isn't calculated.", "The remaining notes are on the crystal's structure and ground state.", "The gap in r²SCAN is typically 20 to 30% too narrow, by our tests."], "caution": "Some of these results are doubtful; see the notes after them.", "values": {"net_doping_per_cm3": [1e+18, 1e+19, 1e+20, 1e+21], "seebeck_coefficient_microvolt_per_K": {"300 K": [-368, -181, -53, null], "600 K": [-458, -264, -100, null], "900 K": [-512, -316, -138, null]}, "seebeck_coefficient_with_scattering_by_density_of_states_microvolt_per_K": {"300 K": [-319, -140, -33, null], "600 K": [-409, -218, -67, null], "900 K": [-462, -267, -97, null]}, "conductivity_over_relaxation_time_1e18_per_ohm_m_s": {"300 K": [0.074, 0.73, 6.9, null], "600 K": [0.072, 0.71, 6.8, null], "900 K": [0.07, 0.69, 6.7, null]}, "fermi_level_above_the_conduction_band_bottom_eV": {"300 K": [-0.04, 0.03, 0.2, null], "600 K": [-0.15, -0.02, 0.19, null], "900 K": [-0.27, -0.08, 0.17, null]}, "conductivity_mass_in_electron_masses": {"300 K": [0.38, 0.39, 0.41, null], "600 K": [0.39, 0.4, 0.41, null], "900 K": [0.4, 0.41, 0.42, null]}, "seebeck_mass_in_electron_masses": {"300 K": [0.38, 0.38, 0.38, null], "600 K": [0.38, 0.38, 0.39, null], "900 K": [0.38, 0.38, 0.39, null]}, "highest_power_factor_over_relaxation_time_1e10_W_per_m_K2_s": {"300 K": 2.5, "600 K": 7.1, "900 K": 13}, "doping_at_that_power_factor_per_cm3": {"300 K": 2e+19, "600 K": 6e+19, "900 K": 1e+20}, "seebeck_coefficient_at_that_power_factor_microvolt_per_K": {"300 K": -130, "600 K": -132, "900 K": -136}, "gap_of_these_bands_eV": 5.14}, "structure": {"cell": {"a": 8.386}, "sites": [["Mg", "24d", 0, 0.25, 0.25], ["Ge", "4a", 0, 0, 0], ["O", "8c", 0.25, 0.25, 0.25], ["O", "24e", 0.2274, 0, 0]], "relaxed_in": "r²SCAN", "starting_structure": "a calculated one from the Alexandria database"}, "ground_state": {"method": "r²SCAN", "program": "dft", "energy_above_hull_meV_per_atom": 11, "magnetic_order": "none"}, "notes_on_the_results": {"notes": ["The bands have a gap of 5.14 eV, against a gap of 5.15 eV without spin–orbit coupling.", "Within 0.3 eV of their bottom, the conduction bands have minima at Γ (one valley).", "A null Seebeck coefficient at one doping is where the Fermi level would lie over 0.5 eV beyond the gap, which wasn't calculated."], "on_the_method": {"known_error": "In our only tests with gaps over 1 eV in r²SCAN, on three oxides and TiCoSb, whose gaps reach 2.2 eV, it fell short of all 14 measured coefficients, typically by a third."}}, "run_times": {"this_property": ["r²SCAN+SOC single point with band energies, 2 runs (15 atoms, 4×4×4 k-mesh): 12 s (bands at 20 k-points) and 12 s (bands at 70 k-points) on 16 vCPUs (AMD EPYC).", "r²SCAN+SOC single point with band energies (15 atoms, 4×4×4 k-mesh, bands at 10 k-points): 13 s on 4 vCPUs (AMD EPYC).", "BoltzTraP2, band interpolation and Boltzmann transport (15 atoms, 12 bands, 76 irreducible k-points): 7 s on 4 vCPUs (AMD EPYC).", "BoltzTraP2, band interpolation and search for valleys (15 atoms, 12 bands, 76 irreducible k-points): 3 s on 4 vCPUs (AMD EPYC).", "Together these used 7.9 vCPU-minutes."]}}